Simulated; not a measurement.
{"formula": "GaPoBr", "space_group": "Pnnm", "property": "refractive index and optical absorption", "method": {"name": "r²SCAN+rVV10 by independent particles, moved to HSE06's gap, without excitons, local fields, phonons or spin–orbit coupling", "program": "dft", "known_error": "In our tests on 54 crystals with direct gaps over 1.2 eV, it missed the refractive index measured below the gap by 3% on average, while Abbe numbers were about a quarter too high, and absorption near the edge was often only half the measured."}, "notes": ["Local fields would lower the index and the absorption most for light polarised perpendicular to its layers. In our tests on four layered semiconductors, that index less the one within the layers was 0.2 to 0.6 too high, so a large birefringence may be half the real one, and a small one many times too small or of the wrong sign. If p, d or f levels of Po form a band edge, spin–orbit coupling mixes them, which can shrink the spread between polarisations.", "The onsets share the error of HSE06's gap. We have no test against measurement on compounds of Po or At, and in our tests on 56 of Tl, Pb or Bi, HSE06 without spin–orbit coupling missed the measured gap by 0.5 eV on average, and was usually too wide.", "The remaining notes are on the crystal's structure and ground state.", "Nearly all the compounds of Po from which the hull is built are copies of like elements' compounds, so a missing competing phase is likelier than usual.", "Without spin–orbit coupling, the gap in r²SCAN+rVV10 of a compound of Pb, Bi or Po can be far wider than the real one, as it is in PbTe and Bi₂Te₃.", "With spin–orbit coupling a gap in r²SCAN+rVV10 is usually too narrow, so it needn't be nearer the real one than the gap without."], "caution": "Some of these results are doubtful; see the notes after them.", "values": {"refractive_index_at_long_wavelengths": 2.69, "electronic_permittivity": 7.26, "refractive_index_at_589_nm": 3.13, "refractive_index_at_589_nm_by_polarisation": {"along a": 3.0, "along b": 2.79, "along c": 3.55}, "birefringence_at_long_wavelengths": 0.313, "birefringence_at_589_nm": 0.764, "abbe_number": null, "onset_of_direct_absorption_at_1_per_μm_eV": 2.09, "onset_above_band_gap_eV": 0.04, "onset_of_direct_absorption_at_10_per_μm_eV": 2.85, "direct_absorption_at_589_nm_per_μm": 1.2, "efficiency_of_an_ideal_solar_cell_0.5_μm_thick_by_direct_absorption_percent": 19.9}, "structure": {"cell": {"a": 6.07, "b": 15.006, "c": 4.212}, "sites": [["Ga", "4g", 0.0115, 0.1914, 0], ["Po", "4g", 0.2388, 0.3475, 0], ["Br", "4g", 0.2664, 0.0721, 0]], "relaxed_in": "r²SCAN+rVV10", "starting_structure": "a guess, made by putting other elements into another crystal's structure, with its cell estimated from like compounds, by learned potentials and a fit to DFT's volumes"}, "ground_state": {"method": "r²SCAN+rVV10", "program": "dft", "energy_above_hull_meV_per_atom": 0, "magnetic_order": "none"}, "notes_on_the_results": {"notes": ["Every transition is moved up by 0.35 eV, which makes the least direct gap 2.05 eV, as in HSE06. That is also its band gap.", "The transition across r²SCAN+rVV10's least direct gap, at Γ, is allowed: its Kane energy 2|p|²/m is 5.42 eV, as a mean over polarisations (0.00 along a, 0.00 along b and 16 along c).", "Some polarisation reaches 1 per μm at 2.05 eV, and at 2.43 eV all of them do, a spread of 0.38 eV. By axis, it is first reached at 2.42 eV along a, 2.43 eV along b and 2.05 eV along c.", "Up to 9 eV, the mean ε₂, smoothed by 0.1 eV, has peaks of 10 at 3.8 eV and 11 at 5.3 eV.", "Light of 589 nm lies above the direct gap, so the index there is the real part of a complex one, which we haven't tested and which can change fast with the wavelength. The mean index rises by 0.3553 from 656 to 486 nm, for an Abbe number of 6.0, which doesn't count, since the crystal absorbs at or near those wavelengths.", "Sunlight (AM1.5G) offers 13.6 mA/cm² above the band gap of 2.05 eV, of which a film 500 nm thick on a mirror, with no reflection at its front, absorbs 12.4. With only the radiative loss of a perfect absorber with that gap, a film's efficiency would be 19.9%.", "Spin–orbit coupling, which is left out, narrows the least direct gap by 0.68 eV, and may move the onsets by as much. The absorption at 589 nm could then be much stronger. A solar cell's efficiency could be far from this one."]}, "run_times": {"this_property": ["HSE06 single point with band energies (12 atoms, 24 k-points, bands at 4 k-points): 40 s on 16 vCPUs (Intel Xeon).", "r²SCAN+rVV10 single point with independent-particle optics, 2 runs (12 atoms, 48 k-points): 51 s (1 k-point for the optics, 24 empty bands) and 10 min (67 empty bands, k·p interpolation between the k-points) on 4 vCPUs (Intel Xeon).", "Together these used 55 vCPU-minutes."]}}